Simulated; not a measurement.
{"formula": "FeCo6Al5", "space_group": "Cmmm", "property": "surface energy and work function", "of": {"face": "(0 0 1)", "terminations": ["3 Al, with 3 Co at 1.40 Å beneath it as cut", "3 Co, with FeAl2 at 1.39 Å beneath it as cut"]}, "method": {"name": "r²SCAN on a slab", "program": "dft", "known_error": "In our r²SCAN tests on four faces of Fe and Ni, work functions were 0.25 to 1.0 eV too low, and Fe's mean surface energy matched measurement; other magnets' are untested."}, "notes": ["The slab was started in the crystal's magnetic order, and no other was tried at the face.", "The surface stress is rough: in our test on one face of a metal, it went from 0.8 to 1.9 N/m with the mesh and the thickness.", "The moments are sizes, for each element's outermost atoms, however deep those lie. Each is within a sphere whose radius is about 0.4 of its atom's shortest bond, so a change in that bond at the face changes the value by that alone.", "The cut breaks 49.0 Co–Al (2.45 to 2.47 Å), 12.2 Co–Co (2.80 to 2.81 Å), 8.2 Al–Al (2.79 Å) and 4.1 Fe–Al (2.79 Å) bonds per nm², for the two new faces together.", "The slab's two sides differ, so its energy and stress are their means, and any pair of numbers is in the order of the terminations.", "The slab is bare and stoichiometric. A learned potential (PET-OMat) chose its cut and starting positions, from which r²SCAN relaxed it, with its middle held. A reconstruction may have been missed, and no other thickness was tried.", "The remaining notes are on the crystal's structure and ground state.", "r²SCAN puts the magnetic metals Cr, Fe and Co too low in energy beside many of their compounds, so one that has been made can seem unstable, most of all where that element is among its competing phases.", "r²SCAN can give a metal moments that are too large, or that the real one lacks, and can choose the wrong order."], "structure": {"cell": {"a": 4.038, "b": 12.132, "c": 5.589}, "sites": [["Fe", "2a", 0, 0, 0], ["Co", "4l", 0, 0.5, 0.2484], ["Co", "8n", 0, 0.1655, 0.2493], ["Al", "2d", 0, 0, 0.5], ["Al", "4i", 0, 0.3335, 0], ["Al", "4j", 0, 0.3322, 0.5]], "relaxed_in": "r²SCAN", "starting_structure": "a calculated one from the Alexandria database", "slab": {"atoms": 24, "thickness_A": 11.2, "surface_cell": {"a": 4.04, "b": 6.39, "gamma": 71.6}}}, "values": {"mean_surface_energy_J_per_m2": 2.62, "work_function_eV": [3.7, 4.31], "mean_tensile_surface_stress_averaged_over_directions_N_per_m": 2.8, "outer_atoms_move_out_from_slab_middle_A": [{"Al": -0.05}, {"Co": 0.13}], "moment_within_spheres_of_topmost_atoms_μB": [{"Co": 0.97, "Fe": 3.03}, {"Co": 1.88, "Fe": 3.05}], "their_moment_within_spheres_in_the_crystal_μB": [{"Co": 0.84, "Fe": 3.03}, {"Co": 0.84, "Fe": 3.03}]}, "ground_state": {"method": "r²SCAN", "program": "dft", "energy_above_hull_meV_per_atom": 31, "magnetic_order": "antiferromagnetic"}, "notes_on_the_results": {"notes": ["Another cut of this face gives 2.9 J/m²."]}, "run_times": {"this_property": ["The learned potential PET-OMat, first guess at the structure, which DFT may not use (24 atoms): 13 s on 4 vCPUs (AMD EPYC).", "The learned potential PET-OMat, screening and relaxations of candidate slabs, 4 runs: from 43 s (at most 96 atoms, 1 face) to 2.1 min (at most 96 atoms, 7 faces) on 16 vCPUs (AMD EPYC), summing to 5.0 min.", "r²SCAN relaxation in a fixed cell, 5 runs (spin-polarised, cell with vacuum): from 7.3 min (48 atoms, 36 k-points, 4 steps) to 56 min (72 atoms, 27 k-points, 7 steps) on 16 vCPUs, summing to 2.0 h.", "r²SCAN single point, 7 runs (spin-polarised): from 2.8 min (24 atoms, 1,176 k-points) to 16 min (48 atoms, 70 k-points, cell with vacuum) on 16 vCPUs, summing to 48 min.", "r²SCAN single point, 2 runs (72 atoms, 56 k-points, spin-polarised, cell with vacuum): 11 to 16 min each on 32 vCPUs (AMD EPYC).", "Together these used 61 vCPU-hours.", "These runs were for 5 cuts of its faces together."]}}